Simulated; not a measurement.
{"formula": "Ca4Tl3Sn", "space_group": "P4/mmm", "property": "relaxed structure and formation energy", "method": {"name": "r²SCAN", "program": "our DFT code", "known_error": "On alloys and other crystals with few anions or none in our tests, it missed measured formation enthalpies by 0.05 eV per atom and volumes by 1.5% on average. Its competing phases and elements may have used any of our builds. Put on one zero, their energies agreed within 0.13 meV per atom in nine of ten, but about one magnetic run in fifty ended in another state."}, "notes": ["A learned potential took the relaxation's first steps, and DFT finished it. No distortion of lower symmetry was looked for, except any that an order of spins or orbitals brings, so the crystal may be unstable against one.", "The values with spin–orbit coupling rest on a further run, with no atom moved. All the others leave it out. In our tests on six compounds, our DFT code and VASP differed by 0.01 eV per atom on average in the coupling's effect on the formation energy.", "The hull is built from a list of measured and predicted phases of these elements, in the same method. Most of those were relaxed by a learned potential and then loosely by DFT, which in a few left the potential's cell as it was.", "Without spin–orbit coupling, which lowers free atoms of Tl, Pb, Bi and Po, the cohesive energy is too high.", "The states at the Fermi level are averaged over about 0.1 eV.", "A label such as Ca1 counts that element's sites, in the structure's order.", "The formation energy is relative to fcc Ca, hcp Tl and grey Sn.", "Our list of phases has no other structure of this formula, so none was compared.", "r²SCAN puts grey tin, the reference for Sn, about 0.1 eV per atom too far below white tin, the metal (against the real difference in Mehl et al., arXiv:2010.07168). So a metal's formation energy can be about 0.1 eV too high for each Sn atom, as our fit to measured intermetallics also finds, with a wide scatter. That changes its energy above the hull only where elemental Sn is a competing phase."], "values": {"formation_energy_eV_per_atom": -0.561, "energy_above_hull_meV_per_atom": 22, "cohesive_energy_eV_per_atom": 2.79, "band_gap_eV": 0.0, "states_at_fermi_level_per_eV_per_atom": 0.45, "unenhanced_sommerfeld_coefficient_mJ_per_K2_per_mol_of_atoms": 1.05, "density_g_per_cm3": 6.46, "volume_Å3_per_atom": 28.65, "magnetic_order": "none", "formation_energy_with_spin_orbit_eV_per_atom": -0.599, "band_gap_with_spin_orbit_eV": 0.0, "states_at_fermi_level_with_spin_orbit_per_eV_per_atom": 0.45, "dimensions_of_bonding": 3, "is_polar": false, "nearest_neighbours_Å": {"Ca–Sn": 3.32, "Ca–Tl": 3.33}, "neighbours": {"Ca1": "8 Tl (4 at 3.33 and 4 at 3.34 Å) and 6 Ca (1 at 3.85, 4 at 3.86 and 1 at 3.88 Å)", "Ca2": "4 Sn at 3.32 Å, 4 Tl at 3.37 Å and 6 Ca (1 at 3.79, 4 at 3.86 and 1 at 3.88 Å)", "Tl1": "8 Ca at 3.34 Å", "Tl2": "8 Ca (4 at 3.33 and 4 at 3.37 Å)", "Sn": "8 Ca at 3.32 Å [cube]"}, "shortest_distances_of_other_pairs_Å": {"Tl–Tl": 3.83, "Sn–Sn": 3.86, "Tl–Sn": 3.87}, "lowest_mixture_of_other_formulas": [{"formula": "CaTl", "space_group": "Pm-3m", "share_of_atoms": 0.75, "formation_energy_eV_per_atom": -0.528, "structure_is_from": "the Materials Project"}, {"formula": "CaSn", "space_group": "Cmcm", "share_of_atoms": 0.25, "formation_energy_eV_per_atom": -0.75, "structure_is_from": "the Materials Project"}], "energy_above_that_mixture_meV_per_atom": 22}, "structure": {"cell": {"a": 3.858, "c": 15.401}, "sites": [["Ca", "2g", 0, 0, 0.1249], ["Ca", "2g", 0, 0, 0.377], ["Tl", "1c", 0.5, 0.5, 0], ["Tl", "2h", 0.5, 0.5, 0.2489], ["Sn", "1d", 0.5, 0.5, 0.5]], "relaxed_in": "r²SCAN", "before_relaxation": {"source": "a calculated one from the Alexandria database", "space_group": "P4/mmm", "cell": {"a": 3.865, "c": 15.659}, "sites": [["Ca", "2g", 0, 0, 0.1254], ["Ca", "2g", 0, 0, 0.3753], ["Tl", "1c", 0.5, 0.5, 0], ["Tl", "2h", 0.5, 0.5, 0.248], ["Sn", "1d", 0.5, 0.5, 0.5]]}}, "notes_on_the_results": {"notes": ["The relaxed crystal is itself among the listed phases, one from Alexandria.", "No lower state came from starting with parallel or opposed spins."]}, "run_times": {"relaxation_and_ground_state": ["The learned potential PET-MAD, first guess at the structure, which DFT may not use (8 atoms): 18 s on 4 vCPUs (Intel Xeon).", "Our DFT code, r²SCAN single point, 12 runs: from 5 s (8 atoms, 243 k-points, light settings) to 44 s (8 atoms, 243 k-points, spin-polarised, light settings) on 4 vCPUs, summing to 2.9 min.", "Our DFT code, r²SCAN single point, 2 runs (16 atoms, spin-polarised, light settings): 8 s (100 k-points) and 10 s (128 k-points) on 16 vCPUs (AMD EPYC).", "Our DFT code, r²SCAN relaxation, 2 runs (8 atoms): 21 s (196 k-points, 4 steps) and 23 s (392 k-points, 5 steps) on 4 vCPUs (Intel Xeon).", "Our DFT code, r²SCAN single point with band energies (8 atoms, 196 k-points, bands at 111 k-points): 16 s on 4 vCPUs (Intel Xeon 6975P-C).", "Our DFT code, r²SCAN single point with density of states (8 atoms, 98 k-points, 784-point k-mesh for the density of states): 12 s on 4 vCPUs (Intel Xeon 6975P-C).", "Our DFT code, r²SCAN+SOC single point with density of states (8 atoms, 98 k-points, 784-point k-mesh for the density of states): 16 s on 16 vCPUs (AMD EPYC).", "Together these used 26 vCPU-minutes."]}}